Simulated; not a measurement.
{"material": "amorphous SiO₂/largely crystalline HfO₂ with an oxide layer of 75% Zr and 25% Ga", "family": "dipole layers between amorphous silica and largely crystalline hafnia", "design": {"dopant": "Ga", "codopant": "Zr", "share": 75}, "added_cations_1e14_per_cm2": {"Ga": 1.81, "Zr": 5.44}, "method": "Learned potentials made this structure. NEP89 quenched the two films, and PET-MAD relaxed them, and then, with every mass set to 25 u, melted the middle of the stack at 5000 K, held it at 3200 K for 4.5 ps, cooled it to 1400 K in 9 ps and then to 100 K, and relaxed it. r²SCAN at 500 eV (PAW, Γ point, dipole correction) then relaxed it for up to 12 steps, towards 0.12 eV/Å. Atoms tagged 0 stayed where the potentials put them, and those tagged 2 moved as one body. The undoped stacks' and crystalline oxides' values were calculated beforehand in the DFT code, with the same PAW files. A threshold shift is the vacuum step of a blank, which is the same stack with a layer of HfO₂, less this stack's.", "check_against_measurements": "This method missed its check: for six elements, differences between mean shifts were 0.32 V off, where 0.25 was allowed and predicting no change gives 0.44. That supports a large change's direction, and not its size. The other quantities are unchecked. No measured shift was compared for Ga. No measured shift was compared for Zr.", "limits": "There is no silicon channel, gate metal or fixed charge, and the layer was put at the interface by hand. The potentials have no explicit long-range electrostatics. PET-MAD's energies favour large dipoles more than r²SCAN's do, so it probably exaggerates differences between layers. The slab's free faces can set its gap. The melt's height is fixed by an assumed volume for each oxide, which the added thickness mostly repeats.", "note": "This is one small glass. Its step scatters from glass to glass by 0.6 to 1.2 V, depending on the layer, so only the mean of many is a prediction. A state's shares are as the DFT code divides it among the atoms, and another division would give other shares.", "zero_of_the_shifts": "The blank only adds HfO₂ to HfO₂, which should shift nothing, yet its vacuum step lies 0.26 ± 0.05 V from that of the stack with no layer, for an unknown cause. So the zero of these shifts is unsure by about that much, and those from the blank were mostly more negative than the measured ones. This layer's mean shift is negative from the blank and positive from the stack with no layer, so the calculation doesn't show which way it moves a threshold.", "threshold_shift_of_all_cells_V": {"mean": -0.152, "standard_error": 0.068, "cells": 128, "mean_from_the_stack_with_no_layer": 0.113}, "r2SCAN": {"vacuum_step_hafnia_less_silica_eV": -1.33, "slab_gap_eV": 4.284, "highest_filled_state_shares": {"O": 0.95, "Si": 0.0, "Hf": 0.04, "Zr": 0.0, "Ga": 0.0}, "lowest_empty_state_shares": {"O": 0.39, "Si": 0.01, "Hf": 0.07, "Zr": 0.51, "Ga": 0.02}, "threshold_shift_V": -0.278, "largest_force_left_eV_per_angstrom": 0.117, "dopants": {"Ga": {"effective_coordination_number": 4.29, "oxygen_bond_angstrom": 1.895, "share_of_its_oxygens_on_Si": 0.33, "share_of_its_oxygens_on_Hf": 0.56}, "Zr": {"effective_coordination_number": 5.19, "oxygen_bond_angstrom": 2.076, "share_of_its_oxygens_on_Si": 0.31, "share_of_its_oxygens_on_Hf": 0.65}}, "Si_O_Si_bridges": 43, "oxygens_on_one_Si": 10, "O_O_bonds": 0}, "structure_from_the_learned_potentials": {"cell_angstrom": [10.5, 10.5, 29.0], "elements": "O O O Si O Si O Si O O O Si Si O Si O Si O O Si O O O Si Si O O O Si Si O Si O Si O Si O Si O Si O O Si O Si O O O O Si O O O O O O O O O O Si O Si O Si O O O O O Si O Hf Hf O Hf O O O O O O Hf O Hf Hf O Hf O Hf O O O O O Hf Hf Hf O O Hf O Hf O O O O Hf Hf O O O Hf O O O Hf O O Hf O O O Hf O O O O O O Hf O Hf O O O Hf O O Hf O O Hf O O O Zr O O O Ga Zr Ga O O Zr O O Zr O O O Zr O O O Zr", "tags": "11101001101000111110100100000011100101010110010010110101001111001000111022211212212212111122111211121212112121212212112221222121211121221212122111111111111111111111111", "positions_angstrom": [[2.581, 5.956, 9.966], [3.107, 1.102, 12.014], [4.61, 0.49, 9.884], [3.048, 6.274, 8.491], [5.739, 5.861, 9.931], [3.704, 4.766, 6.025], [3.866, 1.414, 7.536], [3.523, 10.44, 10.942], [1.983, 5.665, 17.905], [5.513, 8.206, 5.411], [6.786, 4.725, 12.147], [8.765, 9.824, 6.344], [5.03, 0.634, 8.353], [2.208, 0.648, 5.587], [1.529, 6.4, 13.639], [4.262, 9.235, 11.725], [5.644, 7.238, 9.049], [6.789, 9.466, 12.482], [8.402, 1.61, 9.876], [8.962, 6.721, 6.535], [4.173, 4.834, 11.787], [8.94, 5.704, 7.814], [10.147, 10.12, 5.499], [2.673, 4.935, 11.179], [7.987, 1.631, 8.33], [7.657, 6.452, 5.564], [0.04, 3.918, 8.972], [5.44, 9.821, 7.461], [5.764, 9.775, 5.854], [8.961, 4.293, 8.611], [2.932, 6.505, 14.362], [5.745, 8.574, 11.637], [1.337, 1.619, 8.852], [3.611, 1.467, 5.936], [2.461, 5.691, 5.422], [5.579, 5.611, 11.538], [8.666, 0.412, 7.533], [9.538, 0.953, 10.8], [1.766, 6.825, 7.669], [1.124, 0.009, 9.072], [6.324, 6.992, 7.608], [8.386, 4.576, 10.125], [2.652, 1.143, 13.576], [6.371, 1.542, 8.403], [6.106, 6.777, 6.003], [8.884, 0.506, 12.176], [8.414, 3.063, 7.681], [5.112, 5.533, 5.6], [2.283, 9.919, 10.044], [1.471, 6.856, 6.06], [6.189, 8.41, 10.052], [10.253, 10.271, 9.932], [4.819, 0.511, 5.259], [1.547, 2.266, 14.095], [8.879, 8.308, 6.94], [3.879, 1.608, 14.623], [3.632, 4.993, 7.646], [3.628, 3.132, 5.613], [1.662, 5.571, 12.265], [0.134, 2.112, 11.061], [7.7, 0.117, 13.206], [5.609, 7.077, 12.254], [1.202, 9.896, 6.006], [1.726, 8.403, 5.526], [8.394, 4.852, 11.757], [1.096, 9.805, 7.61], [4.09, 7.516, 8.689], [7.354, 10.024, 5.527], [9.274, 3.823, 12.65], [2.179, 3.526, 10.582], [0.914, 2.852, 9.836], [10.402, 6.494, 5.793], [4.096, 9.318, 23.307], [9.353, 9.313, 23.319], [5.243, 0.565, 23.741], [3.09, 9.317, 19.609], [0.735, 3.525, 16.276], [0.317, 2.313, 21.923], [0.66, 7.826, 13.695], [5.569, 5.817, 21.922], [5.239, 4.068, 23.736], [4.196, 7.522, 19.874], [4.093, 5.814, 23.306], [8.099, 2.313, 21.736], [5.715, 0.424, 18.227], [1.434, 0.565, 22.205], [6.88, 4.155, 20.009], [3.091, 5.666, 19.672], [8.598, 4.272, 15.325], [8.447, 5.86, 19.594], [0.32, 9.315, 21.924], [8.094, 5.817, 21.736], [1.729, 0.626, 20.119], [1.597, 4.228, 20.081], [2.351, 7.8, 16.585], [1.429, 7.564, 22.201], [5.679, 3.836, 18.33], [2.476, 2.443, 16.191], [6.962, 7.479, 20.052], [2.803, 0.57, 23.68], [0.506, 0.682, 18.427], [10.496, 7.559, 23.734], [5.638, 7.479, 18.439], [5.239, 7.565, 23.738], [4.575, 1.929, 17.226], [6.905, 0.367, 19.975], [8.057, 0.565, 23.698], [3.523, 6.103, 16.246], [4.094, 2.314, 23.309], [1.962, 2.354, 18.235], [2.842, 5.812, 21.718], [9.514, 7.708, 19.463], [1.43, 4.063, 22.202], [2.848, 9.326, 21.719], [5.454, 6.802, 16.172], [5.574, 9.318, 21.928], [8.405, 2.306, 19.652], [4.117, 3.677, 19.577], [2.8, 4.066, 23.675], [9.351, 2.311, 23.319], [0.314, 5.812, 21.919], [1.434, 9.322, 18.433], [8.054, 7.566, 23.692], [6.684, 4.066, 22.218], [10.496, 4.062, 23.737], [6.925, 2.23, 18.28], [2.847, 2.313, 21.718], [9.535, 0.574, 20.027], [2.8, 7.567, 23.67], [6.82, 1.37, 13.738], [8.399, 9.408, 19.607], [8.535, 9.998, 14.46], [9.348, 5.811, 23.318], [9.884, 5.735, 18.001], [8.053, 4.064, 23.692], [8.103, 9.323, 21.736], [0.461, 4.027, 18.357], [0.0, 0.562, 23.739], [1.706, 7.342, 19.98], [6.689, 0.566, 22.222], [7.159, 5.745, 17.955], [5.573, 2.315, 21.928], [6.684, 7.566, 22.219], [4.566, 5.691, 18.192], [4.182, 0.633, 19.615], [1.343, 0.522, 16.423], [7.207, 5.585, 15.946], [9.239, 10.184, 17.776], [10.242, 8.364, 16.365], [9.432, 4.093, 19.865], [9.447, 6.952, 13.819], [10.219, 3.64, 14.44], [3.065, 2.132, 19.807], [4.545, 9.198, 18.065], [8.187, 7.245, 15.136], [8.32, 9.243, 16.261], [9.81, 2.343, 18.163], [3.388, 4.167, 15.984], [1.409, 9.194, 15.518], [6.102, 3.858, 16.166], [7.102, 8.912, 17.942], [6.562, 0.342, 16.285], [0.693, 7.374, 18.116], [0.301, 5.565, 14.396], [8.854, 6.364, 12.209], [2.228, 10.146, 13.969], [5.78, 1.937, 15.387]]}, "structure_after_r2SCAN": {"cell_angstrom": [10.5, 10.5, 29.0], "elements": "O O O Si O Si O Si O O O Si Si O Si O Si O O Si O O O Si Si O O O Si Si O Si O Si O Si O Si O Si O O Si O Si O O O O Si O O O O O O O O O O Si O Si O Si O O O O O Si O Hf Hf O Hf O O O O O O Hf O Hf Hf O Hf O Hf O O O O O Hf Hf Hf O O Hf O Hf O O O O Hf Hf O O O Hf O O O Hf O O Hf O O O Hf O O O O O O Hf O Hf O O O Hf O O Hf O O Hf O O O Zr O O O Ga Zr Ga O O Zr O O Zr O O O Zr O O O Zr", "tags": "11101001101000111110100100000011100101010110010010110101001111001000111022211212212212111122111211121212112121212212112221222121211121221212122111111111111111111111111", "positions_angstrom": [[2.56, 5.933, 9.96], [2.885, 0.765, 11.938], [4.592, 0.429, 9.876], [3.048, 6.274, 8.491], [5.626, 5.741, 9.867], [3.704, 4.766, 6.025], [3.866, 1.414, 7.536], [3.499, 10.236, 10.841], [1.589, 4.923, 17.674], [5.513, 8.206, 5.411], [6.596, 4.474, 12.043], [8.765, 9.824, 6.344], [5.03, 0.634, 8.353], [2.208, 0.648, 5.587], [1.257, 5.824, 13.478], [4.28, 9.069, 11.634], [5.627, 7.15, 9.033], [6.832, 9.26, 12.38], [8.409, 1.544, 9.881], [8.962, 6.721, 6.535], [4.039, 4.73, 11.755], [8.94, 5.704, 7.814], [10.147, 10.12, 5.499], [2.593, 4.768, 11.046], [7.987, 1.631, 8.33], [7.657, 6.452, 5.564], [0.04, 3.918, 8.972], [5.44, 9.821, 7.461], [5.764, 9.775, 5.854], [8.961, 4.293, 8.611], [2.685, 5.817, 14.155], [5.753, 8.392, 11.58], [1.257, 1.527, 8.794], [3.611, 1.467, 5.936], [2.461, 5.691, 5.422], [5.456, 5.454, 11.467], [8.666, 0.412, 7.533], [9.543, 0.906, 10.823], [1.766, 6.825, 7.669], [1.096, -0.072, 9.077], [6.324, 6.992, 7.608], [8.274, 4.476, 10.064], [2.324, 0.553, 13.441], [6.371, 1.542, 8.403], [6.106, 6.777, 6.003], [8.917, 0.429, 12.226], [8.414, 3.063, 7.681], [5.112, 5.533, 5.6], [2.302, 9.731, 9.898], [1.471, 6.856, 6.06], [6.25, 8.267, 10.026], [10.268, 10.201, 9.997], [4.819, 0.511, 5.259], [1.212, 1.65, 13.962], [8.879, 8.308, 6.94], [3.546, 0.931, 14.515], [3.632, 4.993, 7.646], [3.628, 3.132, 5.613], [1.374, 5.116, 12.042], [0.157, 2.071, 11.032], [7.724, -0.146, 13.172], [5.568, 6.904, 12.204], [1.202, 9.896, 6.006], [1.726, 8.403, 5.526], [8.207, 4.584, 11.697], [1.096, 9.805, 7.61], [4.09, 7.516, 8.689], [7.354, 10.024, 5.527], [8.975, 3.426, 12.512], [2.287, 3.375, 10.315], [0.9, 2.778, 9.757], [10.402, 6.494, 5.793], [3.665, 8.51, 23.063], [8.921, 8.505, 23.075], [4.811, -0.243, 23.497], [2.663, 8.519, 19.363], [0.355, 2.835, 16.105], [-0.115, 1.505, 21.678], [0.438, 7.261, 13.592], [5.137, 5.009, 21.678], [4.807, 3.26, 23.492], [3.782, 6.74, 19.634], [3.661, 5.006, 23.062], [7.667, 1.505, 21.492], [5.305, -0.36, 18.016], [1.002, -0.243, 21.96], [6.457, 3.318, 19.76], [2.681, 4.892, 19.434], [8.303, 3.704, 15.183], [8.054, 5.112, 19.362], [-0.112, 8.507, 21.68], [7.662, 5.009, 21.491], [1.322, -0.186, 19.884], [1.173, 3.465, 19.852], [1.951, 7.06, 16.352], [0.997, 6.756, 21.956], [5.238, 3.043, 18.1], [2.096, 1.751, 16.033], [6.559, 6.697, 19.826], [2.371, -0.238, 23.436], [0.101, -0.075, 18.215], [10.064, 6.751, 23.49], [5.245, 6.719, 18.214], [4.807, 6.757, 23.493], [4.217, 1.249, 17.078], [6.491, -0.387, 19.742], [7.625, -0.243, 23.453], [3.145, 5.385, 16.055], [3.662, 1.506, 23.065], [1.556, 1.608, 18.053], [2.41, 5.003, 21.473], [9.107, 6.953, 19.218], [0.998, 3.255, 21.958], [2.416, 8.518, 21.475], [5.063, 6.115, 16.014], [5.142, 8.51, 21.683], [7.974, 1.539, 19.403], [3.687, 2.907, 19.368], [2.368, 3.258, 23.431], [8.919, 1.503, 23.075], [-0.118, 5.004, 21.675], [1.036, 8.568, 18.142], [7.622, 6.758, 23.448], [6.253, 3.258, 21.974], [10.064, 3.254, 23.492], [6.549, 1.444, 17.976], [2.415, 1.505, 21.474], [9.122, -0.199, 19.801], [2.368, 6.759, 23.425], [6.772, 1.032, 13.747], [7.994, 8.635, 19.385], [8.469, 9.588, 14.395], [8.916, 5.003, 23.074], [9.487, 4.988, 17.779], [7.621, 3.256, 23.448], [7.671, 8.515, 21.492], [0.035, 3.276, 18.151], [-0.432, -0.246, 23.495], [1.29, 6.593, 19.728], [6.257, -0.242, 21.977], [6.783, 5.035, 17.743], [5.141, 1.507, 21.684], [6.252, 6.758, 21.975], [4.192, 4.907, 17.989], [3.77, -0.153, 19.38], [0.95, -0.145, 16.228], [6.82, 4.91, 15.744], [8.861, 9.4, 17.559], [9.873, 7.632, 16.068], [9.001, 3.327, 19.629], [9.228, 6.445, 13.912], [9.9, 3.046, 14.264], [2.671, 1.347, 19.588], [4.124, 8.429, 17.836], [7.76, 6.66, 15.014], [7.895, 8.603, 16.034], [9.408, 1.576, 17.941], [3.024, 3.455, 15.8], [1.07, 8.555, 15.328], [5.734, 3.182, 15.957], [6.682, 8.205, 17.744], [6.128, -0.449, 16.025], [0.29, 6.62, 17.839], [0.069, 4.975, 14.28], [8.699, 6.03, 12.236], [1.892, 9.542, 13.75], [5.443, 1.268, 15.244]]}, "run_times": ["melt and quench of 2 cells with the learned potential PET-MAD, 64 runs (167 atoms): 3,161 to 8,061 s each on 4 vCPUs (AMD EPYC).", "r²SCAN relaxation, 128 runs (167 atoms): 102 to 1,540 s each on 16 vCPUs (AMD EPYC, Intel Xeon).", "HSE06 single point, 4 runs (167 atoms): 429 to 644 s each on 16 vCPUs (AMD EPYC)."]}